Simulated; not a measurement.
{"formula": "PaMn2Si2C", "space_group": "P4/mmm", "property": "electric field gradients and quadrupole couplings", "method": {"name": "r²SCAN", "program": "dft", "known_error": "In our tests on 74 crystals, none a known magnet or with a U, 83 quadrupole couplings lay typically 10% from the measured ones, but small ones can be far off, and in four salts with nearly degenerate d orbitals Fe's Mössbauer splittings were mostly 1.6 to 3 times too large."}, "notes": ["The gradients are for atoms at rest. Vzz is the tensor's principal value of largest size. A coupling is the size of eQVzz/h, for the isotope's tabulated quadrupole moment Q (Stone, IAEA, INDC(NDS)-0833, 2021).", "Spin–orbit coupling is left out, which can move the gradients at and beside Pa. In our tests it moved some heavy elements' by next to nothing, and Bi's in Bi₂Se₃ by over half.", "The gradients are those of the magnetic state, whose order, uneven filling of the orbitals or slight distortion can give a site a gradient or an asymmetry that the structure's symmetry forbids. Where it makes a site's atoms differ, the largest is given. An NQR line leaves out the hyperfine field of that order, which would split it.", "The remaining notes are on the crystal's structure and ground state.", "Few compounds of Pa have been made, so a missing competing phase is likelier than usual.", "DFT can miss strong correlation in the 5f bands of protactinium, so the real states at the Fermi level may be quite different.", "r²SCAN can give a metal moments that are too large, or that the real one lacks, and can choose the wrong order."], "caution": "Some of these results are doubtful; see the notes after them.", "values": {"sites": {"Pa": {"Vzz_1e21_V_per_m2": null}, "Mn": {"Vzz_1e21_V_per_m2": -2.8, "asymmetry": 0.6, "Vzz_axis": "at right angles to c (towards a neighbouring C)", "isotope": "55Mn", "quadrupole_coupling_size_MHz": 22.4, "highest_NQR_line_MHz": 6.32}, "Si": {"Vzz_1e21_V_per_m2": 2.29, "asymmetry": 0.23}, "C": {"Vzz_1e21_V_per_m2": 0.06, "asymmetry": 0.71}}}, "structure": {"cell": {"a": 3.998, "c": 5.166}, "sites": [["Pa", "1a", 0, 0, 0], ["Mn", "2e", 0, 0.5, 0.5], ["Si", "2h", 0.5, 0.5, 0.2245], ["C", "1b", 0, 0, 0.5]], "relaxed_in": "r²SCAN", "starting_structure": "a calculated one from the Alexandria database"}, "ground_state": {"method": "r²SCAN", "program": "dft", "energy_above_hull_meV_per_atom": 4, "magnetic_order": "antiferromagnetic"}, "notes_on_the_results": {"notes": ["In 10²¹ V/m², Vzz comes out as −33.8 (asymmetry 0.02) at Pa. That isn't given as a value, since the f shell may be partly filled, and this calculation can't be relied on for which of its orbitals are filled.", "By Löwdin's projections, Mn's d orbitals hold 5.78 electrons, and dxy + dx²−y² − (dxz + dyz)/2 − dz² is +0.23, with z along the axis of Vzz. These counts move charge from anions to cations, so they compare only between sites with like neighbours, and to about 0.03 electron. A positive imbalance makes Vzz more positive, but uneven p orbitals, which aren't counted, often outweigh it.", "At Si and C, a coarser mesh of k-points may change the gradient by up to a quarter, or by 0.04 × 10²¹ V/m² where it is small.", "The remaining notes are on the crystal's structure and ground state.", "In its magnetic order, a distortion strains the crystal by up to 0.3%, which is averaged out in the structure that is given."]}, "run_times": {"this_property": ["r²SCAN single point with electric field gradients, 2 runs (12 atoms, spin-polarised): 1.9 min (560 k-points) and 2.1 min (1,134 k-points) on 16 vCPUs (Intel Xeon).", "r²SCAN single point (12 atoms, 576 k-points, spin-polarised): 62 s on 16 vCPUs (Intel Xeon).", "Together these used 79 vCPU-minutes."]}}